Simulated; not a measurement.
{"formula": "SrLa2Te4", "space_group": "I-42d", "property": "Raman spectrum", "method": {"name": "harmonic modes at Γ, from force constants by displacements in r²SCAN+rVV10, and Born charges and Raman tensors by perturbation theory in r²SCAN, with Placzek's formula for a powder's areas at 532 nm and 300 K, off resonance", "program": "The DFT code, with our own scripts for the modes, their symmetries and their areas", "known_error": "In our tests on 40 insulators, half of 110 measured Raman lines were met within 1.4%, and nine in ten within 7%; the line of largest area was the one that is measured strongest in 8 of 10 crystals (whose spectra we took from memory), and no efficiency was set against a measured one."}, "notes": ["Strongest means of largest area. Widths aren't calculated, and a narrow line may stand taller.", "Only a few kinds of bond are examined in naming a mode's motion, so it may also stretch others.", "Stability away from Γ wasn't calculated.", "The values leave out spin–orbit coupling.", "The remaining notes are on the crystal's structure and ground state.", "The gap in r²SCAN+rVV10 is typically 20 to 30% too narrow, by our tests.", "With spin–orbit coupling a gap in r²SCAN+rVV10 is usually too narrow, so it needn't be nearer the real one than the gap without."], "caution": "Some of these results are doubtful; see the notes after them.", "values": {"lines_allowed_by_symmetry": 24, "strongest_line_cm-1": 85, "strongest_line_percent_of_area": 33, "strongest_line_efficiency_1e-9_per_cm_per_sr": 1700, "total_efficiency_1e-9_per_cm_per_sr": 5000, "lines": [{"frequency_cm-1": 65, "symmetry": "E", "area_percent_of_strongest": 1, "kinetic_energy_and_motion": "Te 69%, Sr 16%"}, {"frequency_cm-1": 67, "symmetry": "A1", "area_percent_of_strongest": 2, "kinetic_energy_and_motion": "La 96%; stretches La–Te"}, {"frequency_cm-1": 67, "symmetry": "E", "area_percent_of_strongest": 14, "kinetic_energy_and_motion": "Te 69%, La 22%"}, {"frequency_cm-1": 70, "symmetry": "B2", "area_percent_of_strongest": 5, "kinetic_energy_and_motion": "Te 59%, La 36%"}, {"frequency_cm-1": 74, "symmetry": "B1", "area_percent_of_strongest": 21, "kinetic_energy_and_motion": "Sr 55%, La 41%; stretches Sr–Te and La–Te"}, {"frequency_cm-1": 76, "symmetry": "E", "area_percent_of_strongest": 3, "kinetic_energy_and_motion": "Te 73%"}, {"frequency_cm-1": 83, "symmetry": "B2", "area_percent_of_strongest": "<1", "kinetic_energy_and_motion": "Te 53%, Sr 30%, La 18%; stretches Sr–Te and La–Te"}, {"frequency_cm-1": 83, "symmetry": "E", "area_percent_of_strongest": 5, "kinetic_energy_and_motion": "Te 50%, La 46%; stretches La–Te"}, {"frequency_cm-1": 85, "symmetry": "B1", "area_percent_of_strongest": 6, "kinetic_energy_and_motion": "La 45%, Sr 28%, Te 26%"}, {"frequency_cm-1": 85, "symmetry": "A1", "area_percent_of_strongest": 100, "kinetic_energy_and_motion": "Te 100%"}, {"frequency_cm-1": 100, "symmetry": "B2", "area_percent_of_strongest": 8, "kinetic_energy_and_motion": "Te 62%, Sr 37%; stretches Sr–Te"}, {"frequency_cm-1": 104, "symmetry": "E", "area_percent_of_strongest": 10, "kinetic_energy_and_motion": "Te 54%, La 37%; stretches La–Te"}, {"frequency_cm-1": 109, "symmetry": "E", "area_percent_of_strongest": 13, "kinetic_energy_and_motion": "Te 68%, La 28%"}, {"frequency_cm-1": 111, "symmetry": "B1", "area_percent_of_strongest": "<1", "kinetic_energy_and_motion": "Te 98%"}, {"frequency_cm-1": 115, "symmetry": "B2", "area_percent_of_strongest": 10, "kinetic_energy_and_motion": "Te 48%, La 41%; stretches La–Te"}, {"frequency_cm-1": 115, "symmetry": "E", "area_percent_of_strongest": 25, "kinetic_energy_and_motion": "Te 49%, La 32%, Sr 19%; stretches La–Te"}, {"frequency_cm-1": 117, "symmetry": "A1", "area_percent_of_strongest": 40, "kinetic_energy_and_motion": "Te 98%"}, {"frequency_cm-1": 118, "symmetry": "B1", "area_percent_of_strongest": "<1", "kinetic_energy_and_motion": "Te 76%; stretches La–Te"}, {"frequency_cm-1": 124, "symmetry": "A1", "area_percent_of_strongest": 15, "kinetic_energy_and_motion": "Te 97%"}, {"frequency_cm-1": 130, "symmetry": "E", "area_percent_of_strongest": "<1", "kinetic_energy_and_motion": "Te 64%, La 31%; stretches La–Te"}, {"frequency_cm-1": 131, "symmetry": "B1", "area_percent_of_strongest": 14, "kinetic_energy_and_motion": "Te 94%; stretches Sr–Te and La–Te"}, {"frequency_cm-1": 131, "symmetry": "B2", "area_percent_of_strongest": 2, "kinetic_energy_and_motion": "La 73%, Te 21%; stretches La–Te"}, {"frequency_cm-1": 133, "symmetry": "E", "area_percent_of_strongest": 4, "kinetic_energy_and_motion": "Sr 65%, Te 18%, La 17%; stretches Sr–Te"}, {"frequency_cm-1": 136, "symmetry": "E", "area_percent_of_strongest": 3, "kinetic_energy_and_motion": "Sr 48%, Te 28%, La 24%; stretches Sr–Te"}], "optical_modes_by_where_symmetry_allows_them": {"Raman": "4A1 + 5B1", "Raman and infrared": "5B2 + 10E", "neither Raman nor infrared": "5A2"}, "mean_electronic_permittivity": 9.28}, "structure": {"cell": {"a": 9.743, "c": 9.747}, "sites": [["Sr", "4a", 0, 0, 0], ["La", "8d", 0.3722, 0.25, 0.125], ["Te", "16e", 0.0759, 0.1741, 0.3049]], "relaxed_in": "r²SCAN+rVV10", "starting_structure": "a calculated one, made by putting other elements into a structure from the Materials Project or the Crystallography Open Database and relaxing it with the learned potential PET-OMat"}, "ground_state": {"method": "r²SCAN+rVV10", "program": "dft", "energy_above_hull_meV_per_atom": 0, "magnetic_order": "none"}, "notes_on_the_results": {"notes": ["In the vibration at 85 cm⁻¹, with the largest move of an atom taken as 0.1 Å, the first-order changes of length include −0.06 to +0.07 Å for La–Te (3.25 to 3.46 Å long, and changing most at 3.46) and −0.06 to +0.06 Å for Sr–Te (3.30 to 3.50 Å long).", "With a least direct gap of only 1.62 eV in r²SCAN+rVV10, the Raman strengths are rough, and in our test a gap of 1.2 eV gave ZnO the wrong strongest line. They grow fast as a gap narrows, so any error in the gap shows in them, and a laser of 2.33 eV that is near the real gap, or above it, gives other strengths, by resonance.", "Polar modes are given at their transverse frequencies, with only the Raman area that is scattered within about 15 cm⁻¹ of those. Their longitudinal and oblique waves scatter at other frequencies, up to 166 cm⁻¹, and are left out of the lines, the total and the shares."]}, "run_times": {"this_property": ["r²SCAN+rVV10 finite-difference Γ-point phonons with their ground state (14 atoms, 32 k-points): 5.5 min on 4 vCPUs (Intel Xeon 6975P-C).", "r²SCAN DFPT permittivity and Born charges with their ground state (14 atoms, 32 k-points, further k-points of its own for the field's response): 77 s on 4 vCPUs (Intel Xeon 6975P-C).", "r²SCAN DFPT Raman tensors and χ⁽²⁾ with their ground state (14 atoms, 3×3×3 k-mesh, 5×5×5 k-mesh for the density and further k-points of its own for the field's response): 11 min on 16 vCPUs (Intel Xeon).", "Together these used 3.3 vCPU-hours."]}}